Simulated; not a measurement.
{"formula": "ZnCo2F6", "space_group": "P-31m", "property": "magnetic ground state among collinear orders", "method": {"name": "r²SCAN+U (U = 2.3 eV on Co)", "program": "dft", "known_error": "On oxides and halides with a U in our tests, it told rightly whether a magnet has a net moment or is an antiferromagnet in 158 of 184, missed measured ordered moments by 0.3 μB on average, and gave an order to 10 of 11 that really have none. Its competing phases and elements may have used one too. Put on one zero, their energies agreed within 0.13 meV per atom in nine of ten, but about one magnetic run in fifty ended in another state."}, "notes": ["The moments are spins alone, and a site's is that within a sphere whose radius is about 0.4 of its atom's shortest bond.", "In our tests on five chlorides and bromides, the gap in r²SCAN with a U was up to 1.5 eV too narrow. We have tested no fluoride, whose gap may be several eV too narrow."], "caution": "Some of these results are doubtful; see the notes after them.", "structure": {"cell": {"a": 5.189, "c": 4.392}, "sites": [["Zn", "1a", 0, 0, 0], ["Co", "2d", "1/3", "2/3", 0.5], ["F", "6k", 0.3304, 0, 0.2562]], "relaxed_in": "r²SCAN+U (U = 2.3 eV on Co)", "starting_structure": "a calculated one from the Alexandria database"}, "values": {"magnetic_order": "antiferromagnetic", "kind_of_order_is_decided_in_this_method": true, "net_moment_μB_per_formula_unit": 0.0, "site_moments_μB": {"Co": [2.65, -2.65], "F": [0.06, -0.06]}, "list_of_orders": [{"order": "the ground state's order (spins opposed in none of the Co–Co pairs at 3.00 Å and all at 4.39 Å)", "energy_meV_per_magnetic_atom": -0.8}, {"order": "parallel spins", "energy_meV_per_magnetic_atom": 0}, {"order": "spins opposed in 1/3 of the Co–Co pairs at 3.00 Å and none at 4.39 Å", "energy_meV_per_magnetic_atom": 1.7}, {"order": "spins opposed in 1/3 of the Co–Co pairs at 3.00 Å and all at 4.39 Å", "energy_meV_per_magnetic_atom": 1.8}, {"order": "spins opposed in all of the Co–Co pairs at 3.00 Å and all at 4.39 Å", "energy_meV_per_magnetic_atom": 7.0}]}, "ground_state": {"method": "r²SCAN+U", "program": "dft", "energy_above_hull_meV_per_atom": 34}, "notes_on_the_results": {"notes": ["By their coarse meshes of k-points, the list's energies can be several meV off.", "Spins are parallel out to 3.00 Å, and opposed in all of the Co–Co pairs at 4.39 Å and in none at 5.19 Å. The spins form alternating (001) layers, 4.4 Å apart.", "This is the lowest state found from ten collinear starts. The list's distances and energies, per Co, are from rougher runs with fewer k-points, on the structure relaxed from parallel spins. With the full k-points, and relaxed only where that promised a gain, this state lies 0.8 meV per Co below parallel spins. Relaxing this order promised next to no gain, so its structure is the one to which the parallel start relaxed. The list leaves out further states, from +2.1 up.", "The electrons with a U may settle in several states, and this is the lowest that a search found in this cell."]}}